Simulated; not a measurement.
{"material": "amorphous SiO₂/largely crystalline HfO₂ with an oxide layer of 50% Nd and 50% Sc", "family": "dipole layers between amorphous silica and largely crystalline hafnia", "design": {"dopant": "Sc", "codopant": "Nd", "share": 50}, "added_cations_1e14_per_cm2": {"Nd": 3.63, "Sc": 3.63}, "method": "Learned potentials made this structure. NEP89 quenched the two films, and PET-MAD relaxed them, and then, with every mass set to 25 u, melted the middle of the stack at 5000 K, held it at 3200 K for 4.5 ps, cooled it to 1400 K in 9 ps and then to 100 K, and relaxed it. r²SCAN in our DFT code at 500 eV (PAW, Γ point, dipole correction) then relaxed it for up to 12 steps, towards 0.12 eV/Å. Atoms tagged 0 stayed where the potentials put them, and those tagged 2 moved as one body. The undoped stacks' and crystalline oxides' values were calculated beforehand in our DFT code, with the same PAW files. A threshold shift is the vacuum step of a blank, which is the same stack with a layer of HfO₂, less this stack's. The learned potential is poor for open 4f shells, so it melted La in place of Nd, and only the DFT relaxation tells the two apart. There Nd is trivalent, with its 4f electrons held in the core, so their levels are left out of the gap.", "check_against_measurements": "This method missed its check: for six elements, differences between mean shifts were 0.32 V off, where 0.25 was allowed and predicting no change gives 0.44. That supports a large change's direction, and not its size. The other quantities are unchecked. No measured shift was compared for Nd. Measured with Sc alone, in other stacks: −0.05 V for a whole film of its oxide, with fixed charge taken out (Adachi et al., ECS Transactions 11(4), 157, 2007).", "limits": "There is no silicon channel, gate metal or fixed charge, and the layer was put at the interface by hand. The potentials have no explicit long-range electrostatics. PET-MAD's energies favour large dipoles more than r²SCAN's do, so it probably exaggerates differences between layers. The slab's free faces can set its gap. The melt's height is fixed by an assumed volume for each oxide, which the added thickness mostly repeats.", "note": "This is one small glass. Its step scatters from glass to glass by 0.6 to 1.2 V, depending on the layer, so only the mean of many is a prediction. A state's shares are as our DFT code divides it among the atoms, and another division would give other shares.", "caution": "Some of these results are doubtful; see the notes after them.", "zero_of_the_shifts": "The blank only adds HfO₂ to HfO₂, which should shift nothing, yet its vacuum step lies 0.26 ± 0.05 V from that of the stack with no layer, for an unknown cause. So the zero of these shifts is unsure by about that much, and those from the blank were mostly more negative than the measured ones.", "threshold_shift_of_all_cells_V": {"mean": -0.433, "standard_error": 0.063, "cells": 128, "mean_from_the_stack_with_no_layer": -0.168}, "r2SCAN": {"vacuum_step_hafnia_less_silica_eV": -1.277, "slab_gap_eV": 4.543, "highest_filled_state_shares": {"O": 0.95, "Si": 0.0, "Hf": 0.04, "Sc": 0.0, "Nd": 0.0}, "lowest_empty_state_shares": {"O": 0.41, "Si": 0.0, "Hf": 0.57, "Sc": 0.02, "Nd": 0.0}, "threshold_shift_V": -0.089, "largest_force_left_eV_per_angstrom": 0.106, "dopants": {"Nd": {"effective_coordination_number": 4.97, "oxygen_bond_angstrom": 2.357, "share_of_its_oxygens_on_Si": 0.56, "share_of_its_oxygens_on_Hf": 0.31}, "Sc": {"effective_coordination_number": 4.97, "oxygen_bond_angstrom": 2.076, "share_of_its_oxygens_on_Si": 0.31, "share_of_its_oxygens_on_Hf": 0.5}}, "Si_O_Si_bridges": 42, "oxygens_on_one_Si": 12, "O_O_bonds": 0}, "structure_from_the_learned_potentials": {"cell_angstrom": [10.5, 10.5, 29.0], "elements": "O O O O O Si Si O Si Si Si Si O O O O O O Si O O O Si O Si Si O Si Si O O O O O O Si O O O O Si O O O O Si Si Si O O O Si Si Si O O O O O O O Si O O O Si O O Si Si O O Hf O O O Hf Hf O O O O Hf O O Hf O O Hf O Hf O O O Hf O O O O O Hf Hf O O O O O O O Hf O O O O O O O Hf Hf Hf Hf O O O O O Hf O O Hf Hf O O Hf Hf O O Hf Hf O Hf Hf O O Sc O O Sc O O Nd Nd O Nd O O Sc O O O Nd O Sc O", "tags": "00011101110100101100001110110011101000110001010010101100001001111000111112211211212111211122221112222112222221121112112221112222221211211211122111111111111111111111", "positions_angstrom": [[0.65, 7.372, 8.707], [7.923, 1.244, 8.935], [8.606, 9.774, 5.922], [1.41, 0.916, 11.537], [3.113, 9.582, 10.711], [8.185, 6.409, 9.962], [7.054, 9.508, 6.365], [7.629, 8.377, 13.578], [8.079, 2.82, 9.286], [4.572, 9.725, 16.196], [3.577, 5.791, 7.297], [3.697, 9.094, 12.187], [9.646, 9.429, 8.23], [1.666, 3.479, 5.37], [8.958, 7.839, 10.259], [0.365, 2.667, 7.468], [7.262, 6.089, 11.21], [2.921, 5.334, 11.557], [6.63, 6.561, 7.1], [2.725, 1.775, 6.992], [2.504, 6.864, 6.698], [7.392, 6.573, 8.545], [1.634, 0.448, 13.076], [0.595, 9.89, 13.723], [6.493, 2.059, 13.364], [6.426, 0.661, 8.673], [5.493, 0.964, 9.995], [10.293, 4.213, 10.568], [10.016, 9.482, 6.662], [9.395, 3.806, 5.598], [9.383, 2.894, 10.225], [9.448, 5.383, 9.799], [5.305, 9.042, 12.365], [0.58, 0.2, 6.479], [5.379, 2.435, 12.165], [1.262, 1.297, 7.482], [8.175, 3.65, 7.911], [7.003, 2.709, 5.671], [6.692, 3.292, 10.043], [3.745, 0.614, 15.942], [0.353, 3.848, 6.322], [1.536, 0.612, 8.91], [5.041, 6.431, 7.389], [3.151, 10.288, 13.182], [3.737, 4.37, 6.552], [6.402, 9.411, 13.56], [5.783, 1.675, 5.98], [3.136, 2.977, 5.986], [3.313, 8.732, 16.356], [4.432, 2.27, 5.253], [1.752, 1.78, 14.001], [7.929, 3.869, 6.324], [2.81, 4.553, 10.117], [1.709, 10.364, 10.333], [6.676, 9.743, 7.938], [6.801, 7.912, 6.195], [5.627, 1.62, 7.615], [6.175, 0.134, 5.539], [6.858, 0.475, 13.324], [0.434, 5.36, 6.938], [0.163, 8.031, 6.245], [10.171, 8.457, 9.404], [0.542, 9.254, 10.498], [3.068, 7.669, 12.633], [1.566, 5.98, 14.008], [0.928, 6.899, 7.151], [2.892, 5.455, 8.729], [7.207, 5.324, 6.213], [5.333, 2.526, 10.534], [2.92, 6.071, 13.059], [1.306, 3.954, 10.0], [4.204, 5.484, 13.89], [10.04, 2.932, 17.678], [1.413, 0.236, 21.734], [10.157, 8.341, 23.744], [6.684, 6.701, 20.075], [6.703, 8.104, 18.488], [3.16, 1.652, 22.217], [3.292, 9.387, 19.386], [8.17, 4.108, 17.759], [6.662, 0.283, 23.688], [1.415, 3.952, 17.928], [10.158, 6.901, 22.22], [10.126, 4.413, 16.146], [1.176, 6.603, 18.163], [8.389, 5.285, 19.626], [4.909, 8.015, 21.93], [6.608, 9.443, 19.903], [1.414, 0.076, 19.612], [4.948, 1.663, 18.207], [4.91, 9.489, 23.319], [8.421, 5.487, 21.734], [3.16, 0.283, 23.69], [8.406, 8.013, 21.932], [3.168, 2.789, 18.198], [3.155, 1.379, 20.07], [7.765, 3.035, 13.248], [6.656, 8.342, 23.747], [4.909, 2.767, 21.927], [6.661, 5.532, 23.689], [4.91, 4.238, 23.317], [1.349, 5.161, 19.626], [8.432, 9.234, 18.049], [10.162, 5.532, 23.694], [3.16, 5.534, 23.692], [3.16, 8.343, 23.744], [8.421, 0.236, 21.734], [1.412, 5.486, 21.735], [10.162, 0.281, 23.692], [10.048, 7.971, 18.429], [8.371, 1.634, 18.182], [8.41, 2.764, 21.932], [3.1, 6.623, 19.996], [10.237, 1.345, 20.039], [1.189, 9.148, 17.95], [1.409, 8.014, 21.933], [8.301, 6.704, 18.066], [2.979, 7.726, 18.108], [3.158, 6.903, 22.219], [6.657, 6.903, 22.22], [1.41, 9.488, 23.319], [4.973, 6.989, 18.212], [6.662, 4.163, 19.941], [10.051, 4.129, 19.603], [4.914, 0.24, 21.734], [10.162, 3.091, 23.741], [8.41, 9.487, 23.319], [6.658, 3.093, 23.743], [1.412, 2.764, 21.93], [1.412, 4.237, 23.319], [8.511, 0.168, 19.608], [3.162, 3.092, 23.744], [10.166, 9.36, 19.897], [4.898, 5.424, 19.604], [6.659, 1.654, 22.218], [10.052, 6.66, 20.071], [3.335, 3.372, 16.147], [8.413, 4.238, 23.318], [4.892, 0.146, 19.58], [6.684, 1.442, 20.093], [6.663, 2.776, 18.508], [10.161, 1.651, 22.217], [4.911, 5.488, 21.733], [3.196, 4.125, 19.725], [8.435, 5.665, 16.211], [5.081, 4.195, 17.927], [10.165, 7.25, 16.033], [4.602, 5.095, 16.066], [10.387, 4.466, 12.134], [1.604, 1.366, 18.01], [9.991, 3.32, 14.006], [9.871, 7.581, 13.639], [10.202, 1.778, 16.056], [6.665, 5.393, 13.246], [5.444, 9.612, 17.594], [5.577, 9.374, 14.977], [1.188, 5.774, 16.158], [3.077, 6.157, 16.654], [6.506, 5.639, 15.65], [5.655, 2.517, 14.666], [1.216, 0.047, 16.062], [3.986, 3.366, 10.115], [3.721, 2.145, 14.734], [8.796, 5.65, 14.174]]}, "structure_after_r2SCAN": {"cell_angstrom": [10.5, 10.5, 29.0], "elements": "O O O O O Si Si O Si Si Si Si O O O O O O Si O O O Si O Si Si O Si Si O O O O O O Si O O O O Si O O O O Si Si Si O O O Si Si Si O O O O O O O Si O O O Si O O Si Si O O Hf O O O Hf Hf O O O O Hf O O Hf O O Hf O Hf O O O Hf O O O O O Hf Hf O O O O O O O Hf O O O O O O O Hf Hf Hf Hf O O O O O Hf O O Hf Hf O O Hf Hf O O Hf Hf O Hf Hf O O Sc O O Sc O O Nd Nd O Nd O O Sc O O O Nd O Sc O", "tags": "00011101110100101100001110110011101000110001010010101100001001111000111112211211212111211122221112222112222221121112112221112222221211211211122111111111111111111111", "positions_angstrom": [[0.65, 7.372, 8.707], [7.923, 1.244, 8.935], [8.606, 9.774, 5.922], [1.384, 1.037, 11.423], [3.129, 9.672, 10.649], [8.162, 6.435, 9.965], [7.054, 9.508, 6.365], [7.626, 8.844, 13.547], [8.058, 2.825, 9.282], [4.458, 10.453, 15.95], [3.577, 5.791, 7.297], [3.704, 9.258, 12.138], [9.646, 9.429, 8.23], [1.666, 3.479, 5.37], [8.976, 7.847, 10.276], [0.365, 2.667, 7.468], [7.16, 6.184, 11.158], [2.794, 5.404, 11.465], [6.63, 6.561, 7.1], [2.725, 1.775, 6.992], [2.504, 6.864, 6.698], [7.392, 6.573, 8.545], [1.625, 0.729, 12.982], [0.505, 10.33, 13.74], [6.446, 2.421, 13.308], [6.426, 0.661, 8.673], [5.488, 1.0, 9.996], [10.282, 4.224, 10.51], [10.016, 9.482, 6.662], [9.395, 3.806, 5.598], [9.346, 2.912, 10.234], [9.398, 5.388, 9.78], [5.31, 9.368, 12.318], [0.58, 0.2, 6.479], [5.288, 2.636, 12.119], [1.262, 1.297, 7.482], [8.175, 3.65, 7.911], [7.003, 2.709, 5.671], [6.653, 3.318, 9.986], [3.768, 1.354, 15.535], [0.353, 3.848, 6.322], [1.536, 0.612, 8.91], [5.041, 6.431, 7.389], [3.032, 10.382, 13.114], [3.737, 4.37, 6.552], [6.355, 9.803, 13.516], [5.783, 1.675, 5.98], [3.136, 2.977, 5.986], [3.124, 9.565, 16.16], [4.432, 2.27, 5.253], [1.81, 2.147, 13.774], [7.929, 3.869, 6.324], [2.743, 4.546, 10.071], [1.701, 10.399, 10.323], [6.676, 9.743, 7.938], [6.801, 7.912, 6.195], [5.627, 1.62, 7.615], [6.175, 0.134, 5.539], [6.821, 0.862, 13.335], [0.434, 5.36, 6.938], [0.163, 8.031, 6.245], [10.184, 8.466, 9.411], [0.554, 9.258, 10.523], [3.237, 7.753, 12.523], [1.443, 6.293, 13.84], [0.928, 6.899, 7.151], [2.892, 5.455, 8.729], [7.207, 5.324, 6.213], [5.288, 2.575, 10.479], [2.799, 6.21, 12.912], [1.262, 3.931, 9.879], [4.01, 5.468, 13.761], [9.89, 3.548, 17.531], [1.202, 1.064, 21.464], [9.946, 9.169, 23.474], [6.481, 7.502, 19.814], [6.504, 8.878, 18.232], [2.949, 2.48, 21.947], [3.066, 10.194, 19.118], [7.96, 4.852, 17.571], [6.45, 1.11, 23.418], [1.257, 4.733, 17.711], [9.947, 7.729, 21.95], [9.93, 5.01, 16.021], [0.972, 7.359, 17.902], [8.183, 6.059, 19.36], [4.697, 8.843, 21.66], [6.414, 10.224, 19.658], [1.215, 0.837, 19.35], [4.744, 2.43, 17.955], [4.698, 10.317, 23.049], [8.209, 6.315, 21.464], [2.948, 1.111, 23.42], [8.195, 8.841, 21.662], [2.99, 3.573, 18.035], [2.957, 2.187, 19.82], [7.719, 3.379, 13.079], [6.444, 9.169, 23.477], [4.698, 3.595, 21.657], [6.45, 6.36, 23.419], [4.698, 5.066, 23.047], [1.146, 5.955, 19.386], [8.222, 9.994, 17.798], [9.951, 6.36, 23.424], [2.948, 6.362, 23.422], [2.949, 9.171, 23.474], [8.209, 1.063, 21.464], [1.2, 6.314, 21.465], [9.95, 1.109, 23.422], [9.839, 8.74, 18.161], [8.132, 2.367, 17.901], [8.199, 3.592, 21.662], [2.896, 7.448, 19.732], [10.029, 2.173, 19.695], [0.974, 9.902, 17.669], [1.198, 8.842, 21.663], [8.095, 7.463, 17.791], [2.755, 8.485, 17.839], [2.947, 7.731, 21.949], [6.446, 7.73, 21.95], [1.199, 10.316, 23.049], [4.776, 7.758, 17.937], [6.449, 4.956, 19.707], [9.863, 4.933, 19.365], [4.703, 1.068, 21.464], [9.95, 3.919, 23.471], [8.199, 10.315, 23.049], [6.447, 3.921, 23.473], [1.201, 3.592, 21.66], [1.201, 5.065, 23.049], [8.284, 0.929, 19.334], [2.951, 3.92, 23.474], [9.963, 10.158, 19.628], [4.702, 6.229, 19.361], [6.448, 2.482, 21.948], [9.842, 7.47, 19.805], [3.153, 4.057, 15.979], [8.202, 5.066, 23.048], [4.694, 0.922, 19.318], [6.482, 2.235, 19.834], [6.456, 3.557, 18.266], [9.95, 2.479, 21.947], [4.7, 6.316, 21.463], [3.004, 4.947, 19.532], [8.275, 6.308, 15.987], [4.859, 4.959, 17.728], [9.967, 7.772, 15.76], [4.422, 5.812, 15.896], [10.507, 4.55, 12.035], [1.437, 2.147, 17.789], [9.818, 3.85, 13.972], [9.738, 8.1, 13.5], [10.103, 2.415, 15.892], [6.553, 5.529, 13.174], [5.26, 10.406, 17.391], [5.501, 9.779, 14.909], [1.032, 6.317, 16.002], [2.894, 6.939, 16.374], [6.324, 6.238, 15.411], [5.663, 3.117, 14.54], [1.294, 0.829, 15.853], [3.924, 3.377, 10.069], [3.658, 3.037, 14.432], [8.655, 6.035, 13.958]]}, "notes_on_the_results": {"known_limit": "Where our DFT code holds a lanthanide's 4f shell in the core, it uses pslibrary's PAW files with an added f projector. That projector was set by agreement with VASP, so a repeat in VASP isn't wholly independent. "}, "run_times": ["melt and quench of 2 cells with the learned potential PET-MAD, 64 runs (164 atoms): 2,202 to 6,378 s each on 4 vCPUs (AMD EPYC, Intel Xeon).", "r²SCAN relaxation in our DFT code, 128 runs (164 atoms): 132 to 704 s each on 16 vCPUs (AMD EPYC, Intel Xeon).", "HSE06 single point in our DFT code, 4 runs (164 atoms): 435 to 778 s each on 16 vCPUs (AMD EPYC)."]}